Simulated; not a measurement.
{"molecule": "Zn(allyl)Cl", "what": "The cross section and rate for the ionisation of (allyl)chlorozinc by electrons, with its polarisability, in the gas", "formula": "C3H5ClZn", "ligands": {"allyl": "allyl"}, "about": "Each species is calculated as one molecule in vacuum, in its lowest form found. Molecules are chosen to fill series, and some have never been made.", "series": ["The ions of ZnClX, in the gas", "The ions of Zn(allyl)X, in the gas", "The ions of Zn(allyl)₂₋ₙClₙ, in the gas"], "method": {"structure": "The lowest form found of the neutral, a singlet, from starts that the learned potential OrbMol-v2 proposed. It was relaxed in ωB97X-D3(BJ), in PySCF.", "cross_section": "The binary-encounter-Bethe (BEB) model of Kim and Rudd (Phys. Rev. A 50, 3954), a formula with no fitted constant, on the binding and kinetic energies of Hartree–Fock orbitals from PySCF 2.15.1. Those are in def2-TZVP. The level with the largest share (100%) of the orbital that ωB97X-D3(BJ)'s ion lacks is moved to ωB97M-V's vertical ionisation energy, as is any that lies above that, and the others keep Hartree–Fock's energies, which are often too deep. The rates depend strongly on those levels, so they're rougher than the peak. It's the total over all the ions that a collision gives, but leaves out excitation followed by autoionisation. Orbitals of like energies are listed together. Atoms beyond Ne have that basis uncontracted, and SBKJC core potentials, after Huo and Kim (Chem. Phys. Lett. 319, 576). Ionisation from those cores is left out.", "on_G₀W₀'s_levels": "The same sum, on ωB97X-D3(BJ)'s orbitals in that basis, with their binding energies from PySCF's G₀W₀ (density-fitted, by analytic continuation), and with no level moved. Each estimates a band of the photoelectron spectrum, without spin–orbit coupling, though beyond about 20 eV a real band often breaks up into satellites. Levels that DFT puts deeper than 40 eV only keep DFT's energies, and are marked so. A level's make-up is Löwdin's, in the free atoms' orbitals.", "dipole_and_polarisability": "ωB97M-V without its VV10 term, in PySCF, with all electrons in x2c-TZVPPall and diffuse functions. The polarisability is the electronic part alone, from the dipole in small static fields."}, "checks_against_measurements": ["On 13 measured peak cross sections of main-group molecules (etchants, CO2 and halides of Si, Ga, Ge and Sn), BEB on Hartree–Fock's levels is off by a mean of 1.54 Å² (20.6%), and it misses the limits that were set beforehand (20% in values, 50% in their differences, and 85% of those with the right sign). Its mean signed error is -9.8%, and its largest is 3.71 Å². Its differences between related molecules are 38% off, and 10 of the 11 that are clearly not zero have the right sign. On those 13, BEB on G₀W₀'s levels is off by 22.7%, and misses the limits too. On 7 more (alcohols, oxides of nitrogen and C2H2), which are too few to judge, the two are off by 12.5% and 20.6%, or 16.1% and 19.5% with a rough value for SiMe4.", "The rates, and the cross sections away from the peak, aren't checked.", "On 240 measured photoelectron bands up to 20 eV, of 50 small closed-shell molecules with no metal (matched in order), G₀W₀ is off by a mean of 0.24 eV (1.6%) and at most 1.0 eV, which passes the limit of 3% that was set beforehand. On 58 measured first bands of closed shells, many with heavy atoms, G₀W₀ is off by a mean of 0.15 eV (1.3%) and at most 0.5 eV, which passes the limit of 3% that was set beforehand. Radicals' aren't checked.", "On 16 measured polarisabilities (of hydrides, halides, three metallocenes and OsO4), ωB97M-V is off by a mean of 0.31 Å³ (3.6%), which passes the limit of 6% that was set beforehand, as do its trends. It had no case like this one, so this counts as unchecked."], "vertical_ionisation_energy_eV": {"ωB97M-V": 9.07, "PBE0-D3(BJ)": 8.97, "r²SCAN-D4": 8.9, "B2GP-PLYP-D3(BJ)": 9.08, "CCSD(T)": 9.25}, "Hartree–Fock_orbitals_[binding_eV,kinetic_eV,electrons]": [[9.1, 29.4, 2, "moved to the ionisation energy"], [12.0, 25.7, 4], [12.5, 27.7, 2], [13.6, 31.9, 4], [14.6, 32.1, 2], [16.0, 33.3, 2], [17.4, 29.3, 2], [20.5, 46.4, 2], [22.1, 260.0, 2], [22.5, 298.4, 8], [25.2, 46.7, 2], [28.6, 21.0, 2], [29.1, 39.8, 2], [107.0, 151.2, 6], [159.3, 79.2, 2], [305.5, 435.9, 6]], "BEB_cross_section_Å²": {"10 eV": 0.163, "12 eV": 0.525, "15 eV": 1.98, "20 eV": 4.82, "30 eV": 8.86, "50 eV": 12.3, "70 eV": 13.0, "100 eV": 12.7, "200 eV": 10.3, "500 eV": 6.27, "1000 eV": 3.91}, "its_peak": {"eV": 75, "Å²": 13.0}, "BEB_rate_coefficient_for_Maxwellian_electrons_m³_per_s": {"kT = 2 eV": {"value": 3.5e-16, "with_the_methods'_highest_and_lowest_ionisation_energies": [3.3e-16, 3.8e-16]}, "kT = 3 eV": {"value": 2.7e-15, "with_the_methods'_highest_and_lowest_ionisation_energies": [2.6e-15, 2.9e-15]}, "kT = 5 eV": {"value": 1.8e-14, "with_the_methods'_highest_and_lowest_ionisation_energies": [1.7e-14, 1.8e-14]}, "kT = 10 eV": {"value": 9e-14, "with_the_methods'_highest_and_lowest_ionisation_energies": [8.9e-14, 9.1e-14]}}, "on_G₀W₀'s_levels": {"G₀W₀_levels_[binding_eV,kinetic_eV,electrons,make-up]": [[9.2, 31.1, 2, "85% C 2p"], [11.4, 30.0, 4, "97% Cl 3p"], [11.9, 29.0, 2, "62% C 2p, 29% Cl 3p"], [12.8, 31.7, 2, "53% C 2p, 38% H 1s"], [13.1, 44.3, 2, "42% Cl 3p, 24% C 2p"], [13.7, 39.7, 2, "62% C 2p, 24% H 1s"], [14.8, 38.5, 2, "70% C 2p, 23% H 1s"], [16.1, 42.0, 2, "62% C 2p, 26% H 1s"], [17.7, 269.8, 6, "89% Zn 3d"], [17.8, 304.7, 4, "100% Zn 3d"], [18.8, 55.5, 2, "35% C 2p, 29% H 1s"], [22.1, 41.5, 2, "48% C 2s, 24% H 1s"], [24.3, 20.5, 2, "81% Cl 3s"], [25.0, 37.9, 2, "59% C 2s"], [91.3, 150.5, 6, "100% Zn 3p", "DFT's"], [138.6, 78.8, 2, "99% Zn 3s", "DFT's"], [279.7, 435.5, 6, "99% C 1s", "DFT's"]], "BEB_cross_section_Å²": {"10 eV": 0.124, "12 eV": 0.581, "15 eV": 2.26, "20 eV": 5.33, "30 eV": 9.76, "50 eV": 13.4, "70 eV": 14.2, "100 eV": 13.9, "200 eV": 11.3, "500 eV": 6.97, "1000 eV": 4.36}, "its_peak": {"eV": 76, "Å²": 14.2}, "BEB_rate_coefficient_for_Maxwellian_electrons_m³_per_s": {"kT = 2 eV": 3.7e-16, "kT = 3 eV": 3e-15, "kT = 5 eV": 1.9e-14, "kT = 10 eV": 9.9e-14}, "agreement": "Its first level, at 9.23 eV, is 2% above ωB97M-V's vertical ionisation energy. Its peak is 9% above that on Hartree–Fock's levels, and its rate at kT = 3 eV is 10% above theirs."}, "in_ωB97M-V": {"dipole_moment_D": 2.27, "mean_polarisability_Å³": 11.7}, "atoms_in_ωB97X-D3(BJ)_Å": "Zn 0.000 0.000 0.000; C 1.207 1.248 -0.867; C 1.914 0.577 -2.002; C 1.622 0.723 -3.290; H 0.621 2.101 -1.218; H 1.917 1.613 -0.120; H 2.724 -0.098 -1.728; H 0.826 1.385 -3.621; H 2.172 0.190 -4.057; Cl -1.314 -1.365 0.920", "run_times": ["ωB97X-D3(BJ) relaxations of a neutral species, with its vibrations, and its single points in four functionals and with spin–orbit coupling, and its ions at that structure, its Hartree–Fock orbitals and its dipole in small fields, in PySCF (10 atoms): 600 s on 4 vCPUs (AMD EPYC).", "ωB97X-D3(BJ) single points of a neutral and its cation, with the neutral's Hartree–Fock orbitals and G0W0 levels, in PySCF (10 atoms): 86 s on 4 vCPUs (AMD EPYC)."]}